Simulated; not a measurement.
{"formula": "Cu2AuSi", "space_group": "Pmm2", "property": "plasma frequency and Fermi velocity", "method": {"name": "r²SCAN", "program": "The DFT code and BoltzTraP2 26.3.1", "known_error": "In our tests on 28 metals, its plasma frequencies missed the measured ones by 13% in the median and were mostly too high, most of all in the magnets Fe and FeSn, at 1.7 and 2.6 times the measured."}, "notes": ["BoltzTraP2 interpolated the bands from 564 irreducible k-points. The sums over the Fermi surface are at 300 K, without spin–orbit coupling. The plasma frequency is Drude's, unscreened. All electrons are taken to have one mean free path λ, which isn't calculated. Correlations that make electrons heavier are left out."], "structure": {"cell": {"a": 2.864, "b": 4.109, "c": 4.621}, "sites": [["Cu", "1a", 0, 0, 0], ["Cu", "1b", 0, 0.5, 0.3001], ["Au", "1c", 0.5, 0, 0.5122], ["Si", "1d", 0.5, 0.5, 0.8626]], "relaxed_in": "r²SCAN", "starting_structure": "a calculated one from the Alexandria database"}, "values": {"plasma_frequency_eV": 7.27, "rms_fermi_velocity_1e5_m_per_s": 9.94, "resistivity_times_mean_free_path_1e-16_ohm_m2": 9.52, "lowest_plasma_frequency_eV": 7.07, "highest_plasma_frequency_eV": 7.62, "resistivity_times_mean_free_path_along_best_axis_1e-16_ohm_m2": 8.94, "resistivity_times_mean_free_path_along_worst_axis_1e-16_ohm_m2": 9.87}, "ground_state": {"method": "r²SCAN", "program": "dft", "energy_above_hull_meV_per_atom": 98, "magnetic_order": "none"}, "notes_on_the_results": {"notes": ["The plasma frequency is 7.62 eV along b, 7.11 along a and 7.07 along c, with a root mean square of 7.27. On their own k-mesh, these sums have 0.28 states per eV and atom at the Fermi level.", "The resistivity times λ is 8.94 × 10⁻¹⁶ Ω m² along b, 9.81 along c and 9.87 along a, with a harmonic mean of 9.52."]}, "run_times": {"this_property": ["r²SCAN single point with band energies, 3 runs (4 atoms, 784 k-points): from 12 s (bands at 216 k-points) to 28 s (bands at 320 k-points) on 4 vCPUs, summing to 53 s.", "BoltzTraP2, band interpolation and Boltzmann transport, 2 runs (4 atoms, 3 bands): 7 s (216 irreducible k-points) and 7 s (564 irreducible k-points) on 4 vCPUs (Intel Xeon).", "Together these used 4.5 vCPU-minutes."]}}